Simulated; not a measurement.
{"formula": "Ca4Al6WO16", "space_group": "I-43m", "property": "the elastic constants, and the bulk, shear and Young's moduli", "method": {"name": "small strains, starting from the crystal as relaxed in PBEsol", "program": "our DFT code", "run_in": "PBEsol", "as_run": ["Our DFT code strained the relaxed crystal, in PBEsol."], "in_general": "The cell is strained slightly along each independent direction, its atoms are relaxed, and the elastic constants are read from the stresses, in the ground state's own method and magnetic order. The moduli are Hill's means for a dense polycrystal at 0 K. They say how a perfect crystal gives at first, and nothing of when it yields or breaks. Our DFT code, VASP or ABINIT gives the forces and stresses, and our own scripts fit the constants to them. Outside our DFT code they also relax the atoms, and they correct VASP's stress for its cutoff."}, "notes": ["Our DFT code strained the relaxed crystal, in PBEsol."], "structure": {"cell": {"a": 9.367}, "sites": [["Ca", "8c", 0.2487, 0.2487, 0.2487], ["Al", "12d", 0.25, 0.5, 0], ["W", "2a", 0, 0, 0], ["O", "8c", 0.1096, 0.1096, 0.1096], ["O", "24g", 0.1539, 0.1539, 0.5454]], "relaxed_in": "PBEsol", "starting_structure": "a calculated one from the Materials Project"}, "values": {"bulk_modulus_in_GPa": 85, "shear_modulus_in_GPa": 33, "Young's_modulus_in_GPa": 89}, "notes_on_the_results": {"notes": ["Elastic constants in GPa (atoms relaxed under strains of about 1%): C₁₁ = 108, C₁₂ = 73.9, C₄₄ = 51.9.", "A polycrystal, by Hill's mean: bulk modulus 85.4 GPa, shear modulus 33.4 GPa, Young's modulus 88.7 GPa, Poisson's ratio 0.33."]}, "run_times": {"this_calculation": ["Our DFT code, PBEsol relaxation in a fixed cell for the elastic constants, 2 runs (27 atoms, 4×4×4 k-mesh, 5 steps): 20 to 67 s each on 16 vCPUs (AMD EPYC).", "Our DFT code, PBEsol relaxation in a fixed cell for the elastic constants (27 atoms, 4×4×4 k-mesh, 1 step): 12 s on 4 vCPUs (AMD EPYC).", "Together these used 24 vCPU-minutes."]}}